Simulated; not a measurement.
{"formula": "C11H20N2O2", "space_group": "Pc", "property": "orbital make-up of the electronic states", "method": {"name": "r²SCAN+rVV10, with Löwdin's projections of the states", "program": "our DFT code", "known_error": "In our tests on 61 crystals, our DFT code and VASP agreed within 0.05 eV on a centre and 1 point on a share nine times in ten, but another choice of orbitals often changes a share by 10 to 60% of itself, and typically moves a centre by 0.1 eV, or by 0.3 for an early metal's d and 0.7 for a metal's p."}, "notes": ["Our DFT code projects the states on free atoms' orbitals, made orthogonal by Löwdin's method, and our own script averages over energy, so counts and shares are approximate.", "A shell's centre is the mean energy of the middle 80% of its filled states, over all its element's atoms, and its marks are the means around their 10% and 90% points. Its count includes its share of the bonds, so a formally empty shell has one too.", "Energies are from the valence-band top, and states are counted down to −12 eV. A shell may have gaps between its marks, so its centre is a mean and needn't be a level. Weight in a distant band can pull a mark far out, and the centre too.", "The shares of the highest filled and the lowest empty state are means over any states that are degenerate with them. Those within 0.3 eV can differ, since a flatter band nearby can outweigh that state.", "The rest of the states lies in shells that aren't named, such as most elements' outer s, or in no orbital, as between the atoms.", "The remaining notes are on the crystal's structure and ground state.", "In a crystal of molecules, the gap in r²SCAN+rVV10 was typically 35 to 45% narrower than by G₀W₀ in our tests."], "caution": "Some of these results are doubtful; see the notes after them.", "values": {"filled_shells": {"C 2p": {"electrons_per_atom": 2.9, "centre_eV": -3.92, "lower_mark_eV": -8.2, "upper_mark_eV": -1.5}, "H 1s": {"electrons_per_atom": 0.7, "centre_eV": -4.27, "lower_mark_eV": -9.5, "upper_mark_eV": -1.5}, "O 2p": {"electrons_per_atom": 4.7, "centre_eV": -2.73, "lower_mark_eV": -6.4, "upper_mark_eV": -0.2}, "N 2p": {"electrons_per_atom": 3.9, "centre_eV": -5.14, "lower_mark_eV": -10.4, "upper_mark_eV": -0.2}}, "shares_within_0.3_eV_of_the_valence_band_top_percent": {"N 2p": 39, "O 2p": 39, "C 2p": 18, "H 1s": 2, "the rest": 2}, "shares_within_0.3_eV_of_the_conduction_band_bottom_percent": {"C 2p": 58, "O 2p": 25, "N 2p": 8, "H 1s": 2, "the rest": 7}, "shares_of_the_highest_filled_state_percent": {"N 2p": 54, "O 2p": 23, "C 2p": 20, "H 1s": 2, "the rest": 2}, "shares_of_the_lowest_empty_state_percent": {"C 2p": 58, "O 2p": 25, "N 2p": 7, "H 1s": 2, "the rest": 8}}, "structure": {"cell": {"a": 9.211, "b": 9.469, "c": 7.432, "beta": 114.37}, "sites": [["C", "2a", 0, 0.0559, 0], ["C", "2a", 0.0068, 0.3713, 0.4296], ["C", "2a", 0.1381, 0.3273, 0.6272], ["C", "2a", 0.2879, 0.2844, 0.6025], ["C", "2a", 0.396, 0.1257, 0.9], ["C", "2a", 0.4335, 0.249, 0.7942], ["C", "2a", 0.4454, 0.3173, 0.1027], ["C", "2a", 0.5772, 0.2179, 0.7463], ["C", "2a", 0.72, 0.1504, 0.9119], ["C", "2a", 0.8657, 0.1496, 0.8637], ["C", "2a", 0.8484, 0.4057, 0.4383], ["H", "2a", 0.0423, 0.0888, 0.1542], ["H", "2a", 0.0486, 0.4634, 0.3754], ["H", "2a", 0.102, 0.0571, 0.9611], ["H", "2a", 0.0963, 0.24, 0.6906], ["H", "2a", 0.1646, 0.4157, 0.7309], ["H", "2a", 0.2645, 0.1913, 0.5072], ["H", "2a", 0.3236, 0.3689, 0.5287], ["H", "2a", 0.3879, 0.1107, 0.1778], ["H", "2a", 0.4774, 0.4617, 0.909], ["H", "2a", 0.5364, 0.1503, 0.6152], ["H", "2a", 0.6117, 0.3188, 0.703], ["H", "2a", 0.6903, 0.0414, 0.9343], ["H", "2a", 0.748, 0.2064, 1.0516], ["H", "2a", 0.7598, 0.4398, 0.2945], ["H", "2a", 0.7993, 0.314, 0.4832], ["H", "2a", 0.8291, 0.1137, 0.711], ["H", "2a", 0.9079, 0.2584, 0.868], ["H", "2a", 0.8615, 0.4905, 0.5438], ["H", "2a", 0.9896, 0.2873, 0.3211], ["H", "2a", 0.9599, 0.0536, 0.4906], ["O", "2a", 0.3602, 0.005, 0.8386], ["O", "2a", 0.454, 0.3858, 0.2463], ["N", "2a", 0.4073, 0.1733, 0.0767], ["N", "2a", 0.4696, 0.3591, 0.944]], "relaxed_in": "r²SCAN+rVV10", "starting_structure": "a measured one from the Crystallography Open Database"}, "ground_state": {"method": "r²SCAN+rVV10", "program": "our DFT code", "energy_above_hull_meV_per_atom": 75, "magnetic_order": "none"}, "notes_on_the_results": {"notes": ["What a shell has below the lowest energy that is counted, as in the 2s bands of N, O and F, is left out, so its count can be short. That limit may run through a band here, so the marks and centres of N 2p may depend on it."]}, "run_times": {"this_property": ["Our DFT code, r²SCAN+rVV10 single point with density of states (70 atoms, 36 k-points, 336-point k-mesh for the density of states): 5.5 min on 16 vCPUs (Intel Xeon)."]}}